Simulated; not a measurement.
{"formula": "GaV4Te8", "space_group": "F-43m", "property": "magnetic ground state among collinear orders", "method": {"name": "r²SCAN+rVV10", "program": "dft", "known_error": "On metals of V to Ni other than oxides and halides in our tests, it told rightly whether a magnet has a net moment or is an antiferromagnet in 82 of 96, made strong magnets' net moments 14% too large on average, and gave moments to 13 of 22 that have no magnetic order. Its competing phases and elements may have used any of our builds. Put on one zero, their energies agreed within 0.13 meV per atom in nine of ten, but about one magnetic run in fifty ended in another state."}, "notes": ["The moments are spins alone, and a site's is that within a sphere whose radius is about 0.4 of its atom's shortest bond.", "A label such as Te1 counts that element's sites, in the structure's order.", "The values with spin–orbit coupling rest on a further run, with no atom moved and the spins started along c. All the others leave it out.", "The polarisation is averaged over about 0.1 eV.", "In our tests, without rVV10, r²SCAN made most magnetic metals' net moments too large, a few by over half. A weak moment can be several times too large, and even a large one may not be real."], "caution": "Some of these results are doubtful; see the notes after them.", "structure": {"cell": {"a": 11.08}, "sites": [["Ga", "4a", 0, 0, 0], ["V", "16e", 0.3917, 0.3917, 0.3917], ["Te", "16e", 0.1367, 0.1367, 0.1367], ["Te", "16e", 0.6302, 0.6302, 0.6302]], "relaxed_in": "r²SCAN+rVV10", "starting_structure": "a calculated one, made by putting other elements into a structure from the Materials Project or the Crystallography Open Database and relaxing it with the learned potential PET-OMat"}, "values": {"magnetic_order": "ferromagnetic", "kind_of_order_is_decided_in_this_method": true, "net_moment_μB_per_formula_unit": 7.0, "magnetisation_T": 0.24, "site_moments_μB": {"V": [1.92, 1.79], "Te1": -0.11, "Te2": [-0.15, -0.19]}, "spin_polarisation_at_fermi_level_percent": 66, "whole_band_gap_of_the_insulating_spin_eV": 0.21, "with_spin_orbit": {"sizes_of_spin_moments_μB": {"V": {"from": 1.8, "to": 1.92}, "Te": 0.13}, "net_spin_moment_μB_per_formula_unit": 7.08}, "without_it_on_the_same_k_points": {"sizes_of_spin_moments_μB": {"V": {"from": 1.79, "to": 1.92}, "Te": {"from": 0.09, "to": 0.19}}, "net_spin_moment_μB_per_formula_unit": 7.0}, "list_of_orders": [{"order": "parallel spins", "energy_meV_per_magnetic_atom": 0}, {"order": "spins opposed in none of the V–V pairs at 3.33 Å, none at 4.40 Å and all at 4.47 Å", "energy_meV_per_magnetic_atom": 11.3}, {"order": "spins opposed in none of the V–V pairs at 3.33 Å, 2/3 at 4.40 Å and 1/3 at 4.47 Å", "energy_meV_per_magnetic_atom": 14.4}, {"order": "spins opposed in 1/3 of the V–V pairs at 3.33 Å, 2/3 at 4.40 Å and 1/3 at 4.47 Å", "energy_meV_per_magnetic_atom": 104}, {"order": "spins opposed in all of the V–V pairs at 3.33 Å, none at 4.40 Å and none at 4.47 Å", "energy_meV_per_magnetic_atom": 109}]}, "ground_state": {"method": "r²SCAN+rVV10", "program": "dft", "energy_above_hull_meV_per_atom": 14}, "notes_on_the_results": {"notes": ["By their coarse meshes of k-points, the list's energies can be several meV off.", "This is the lowest state found from 22 collinear starts. The list's distances and energies, per V, are from rougher runs with fewer k-points, on one structure close to the final one. With the two compared states relaxed and with the full k-points, the best other state lies 10.0 meV per V higher. The list leaves out further states, from +139 up.", "Parallel spins gain 19.7 meV per V on leaving the crystal's symmetry, under which the electrons share a degenerate level's orbitals equally. That comes from filling some of those orbitals rather than others, together with the distortion, and mostly from the filling if the atoms hardly move.", "A distortion to a lower symmetry strains the crystal by up to 0.8% and shifts atoms by up to 0.05 Å, which is averaged out in the structure that is given. Before that averaging, 3/4 of V has 6 Te at 2.66 to 2.87 Å and 1/4 has 6 Te (3 at 2.66 and 3 at 2.88 Å).", "It only just counts as a half-metal, with its gap in the majority spin. The polarisation's average reaches an edge of that gap, so the polarisation isn't a half-metal's 100% in the other spin, and the crystal may only be near one.", "The ground state's bands, in r²SCAN+rVV10, touch or overlap only slightly, and that functional can close a real gap."]}}